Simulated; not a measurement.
{"formula": "LiV2Br6", "space_group": "P-31m", "property": "magnetic ordering temperature, exchange couplings and magnons", "method": {"name": "r²SCAN linear response, with a classical Monte Carlo", "program": "The DFT code and UppASD 6.0.2"}, "notes": ["The spins are turned slightly, with all the electrons free to relax, and the energy is mapped on E = −Σ J e·e over pairs of unit vectors, so a positive J favours parallel spins.", "The response leaves out the U with which the crystal was relaxed.", "The Curie–Weiss temperature is much rougher than an ordering temperature, and can have the wrong sign where couplings compete.", "A coupling's neighbours are the number of such pairs that an atom of its first site has, on average.", "The remaining notes are on the crystal's structure and ground state.", "r²SCAN+U+rVV10 can choose the wrong magnetic order, or give one to a crystal that really has none."], "caution": "Some of these results are doubtful; see the notes after them.", "values": {"curie_temperature_K": 99, "mean_field_temperature_K": 142, "curie_weiss_temperature_K": 142, "model_keeps_the_order": true, "magnon_bandwidth_meV": 49, "spin_wave_stiffness_meV_Å2": 110, "exchange_stiffness_pJ_per_m": 0.99, "mean_spins_with_what_they_induce_μB": {"V": 2.5}, "chief_couplings": [{"pair": "V–V", "distance_Å": 3.77, "neighbours": 3, "J_meV": 8.7}, {"pair": "V–V", "distance_Å": 6.04, "neighbours": 2, "J_meV": 2.2}, {"pair": "V–V", "distance_Å": 6.53, "neighbours": 6, "J_meV": 0.37}, {"pair": "V–V", "distance_Å": 7.12, "neighbours": 6, "J_meV": 0.6}]}, "structure": {"cell": {"a": 6.529, "c": 6.035}, "sites": [["Li", "1a", 0, 0, 0], ["V", "2d", "1/3", "2/3", 0.5], ["Br", "6k", 0.3467, 0, 0.2583]], "relaxed_in": "r²SCAN+U+rVV10 (U = 1 eV on V)", "starting_structure": "a calculated one from the Alexandria database"}, "ground_state": {"method": "r²SCAN+U+rVV10", "program": "dft", "energy_above_hull_meV_per_atom": 31, "magnetic_order": "ferromagnetic"}, "notes_on_the_results": {"notes": ["An oxide or a halide without a gap is often a false metal, whose couplings can be far from the real crystal's.", "In this calculation it is a metal.", "All of one atom's couplings add up to: V +36.7 meV. The model fades them out between 12 and 24 Å, and each sum is of the faded ones, though the chief couplings are given whole.", "In the model this order is stable against every small turn, so no spiral, canting or other order lies lower.", "The magnons are from linear spin-wave theory without anisotropy. The higher magnons would be broadened by the electrons' spin flips.", "The response is on a k-mesh of 512 points, with a smearing of 0.1 eV.", "A metal's distant couplings converge slowly. In our test on 142 metals of up to 16 atoms, by the force theorem, a k-mesh 1.5 times as fine, with the couplings faded out by 36 Å, changed the mean-field temperature by a median 1%. It changed those stiffnesses and magnon speeds that we would give as values by a median 3%, and one in ten by over 14%, and it reversed the order's stability against small turns in 9 of the metals.", "The remaining notes are on the crystal's structure and ground state.", "The crystal comes out as a metal with its U, which suits insulators: a U favours moments, and an order of charges or orbitals that would open a gap can be missed."]}, "run_times": {"this_property": ["r²SCAN single point (9 atoms, 80 k-points, spin-polarised, light settings): 7 s on 4 vCPUs (AMD EPYC).", "r²SCAN single point with exchange couplings (9 atoms, 8×8×8 k-mesh, spin-polarised): 4.2 min on 4 vCPUs (Intel Xeon).", "UppASD, classical Heisenberg Monte Carlo temperature scan with the model's ground state and spin waves (2 spins and 510 couplings per cell, supercells of some thousands of spins): 2.0 min on 2 vCPUs (AMD EPYC).", "Together these used 21 vCPU-minutes."]}}